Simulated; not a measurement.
{"formula": "Sr2Au5Al", "space_group": "I4mm", "property": "Bader charges", "method": {"name": "r²SCAN, with Bader's analysis of the density", "program": "our DFT code", "known_error": "In our tests on over 100 crystals, our DFT code's and VASP's mean charges of an element differed by 0.01 e in the median, and by about 0.3 e at most, in perchlorates, where our DFT code's match a calculation with all the electrons."}, "notes": ["A Bader charge is not an oxidation state: in a salt it's usually smaller, and in an alloy it also counts how the atoms share the space.", "Our own script averages the atoms' charges, and gives any maximum of the density on a bond between two like atoms of a non-metal or metalloid to those atoms.", "Electrons between the atoms, as in an electride, count as an atom's unless the density has a maximum there.", "The values leave out spin–orbit coupling."], "structure": {"cell": {"a": 6.474, "c": 9.521}, "sites": [["Sr", "4b", 0, 0.5, 0], ["Au", "2a", 0, 0, 0.0594], ["Au", "8c", 0.2287, 0.2287, 0.2541], ["Al", "2a", 0, 0, 0.7996]], "relaxed_in": "r²SCAN", "starting_structure": "a calculated one from the Alexandria database"}, "values": {"mean_charges_e": {"Sr": 1.48, "Au": -0.99, "Al": 1.97}, "mean_basin_volumes_Å3": {"Sr": 19.6, "Au": 30.6, "Al": 7.6}}, "ground_state": {"method": "r²SCAN", "program": "our DFT code", "energy_above_hull_meV_per_atom": 83, "magnetic_order": "none"}, "run_times": {"this_property": ["Our DFT code, r²SCAN single point with Bader charges (8 atoms, 432 k-points): 21 s on 4 vCPUs (AMD EPYC)."]}}